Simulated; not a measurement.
{"formula": "Sc6AsTe3S2", "space_group": "C2/m", "property": "plasma frequency and Fermi velocity", "method": {"name": "r²SCAN", "program": "The DFT code and BoltzTraP2 26.3.1", "known_error": "In our tests on 28 metals, its plasma frequencies missed the measured ones by 13% in the median and were mostly too high, most of all in the magnets Fe and FeSn, at 1.7 and 2.6 times the measured."}, "notes": ["BoltzTraP2 interpolated the bands from 1590 irreducible k-points. The sums over the Fermi surface are at 300 K, without spin–orbit coupling. The plasma frequency is Drude's, unscreened. All electrons are taken to have one mean free path λ, which isn't calculated. Correlations that make electrons heavier are left out."], "values": {"plasma_frequency_eV": 2.72, "rms_fermi_velocity_1e5_m_per_s": 3.76, "resistivity_times_mean_free_path_1e-16_ohm_m2": 26.4, "lowest_plasma_frequency_eV": 1.57, "highest_plasma_frequency_eV": 3.2, "resistivity_times_mean_free_path_along_best_axis_1e-16_ohm_m2": 19.6, "resistivity_times_mean_free_path_along_worst_axis_1e-16_ohm_m2": 68.9}, "structure": {"cell": {"a": 6.771, "b": 11.725, "c": 6.978, "beta": 108.85}, "sites": [["Sc", "4i", 0.2727, 0, 0.7974], ["Sc", "8j", 0.238, 0.1698, 0.2041], ["As", "2a", 0, 0, 0], ["Te", "2d", 0, 0.5, 0.5], ["Te", "4h", 0, 0.1649, 0.5], ["S", "4g", 0, 0.3331, 0]], "relaxed_in": "r²SCAN", "starting_structure": "a calculated one from the Alexandria database"}, "ground_state": {"method": "r²SCAN", "program": "dft", "energy_above_hull_meV_per_atom": 51, "magnetic_order": "none"}, "notes_on_the_results": {"notes": ["The plasma frequency is 3.20 eV along b, 3.09 at 3° from a and 1.57 at 3° from the normal to the ab plane, with a root mean square of 2.72. On their own k-mesh, these sums have 0.44 states per eV and atom at the Fermi level.", "The resistivity times λ is 19.6 × 10⁻¹⁶ Ω m² along b, 20.9 at 2° from a and 68.9 at 2° from the normal to the ab plane, with a harmonic mean of 26.4."]}, "run_times": {"this_property": ["r²SCAN single point with band energies, 7 runs (12 atoms, 192 k-points): from 15 s (bands at 86 k-points) to 71 s (bands at 1,590 k-points) on 16 vCPUs (AMD EPYC), summing to 4.2 min.", "BoltzTraP2, band interpolation and Boltzmann transport, 4 runs (12 atoms, 5 bands): from 3 s (86 irreducible k-points) to 15 s (1,590 irreducible k-points) on 4 vCPUs (AMD EPYC), summing to 26 s.", "Together these used 69 vCPU-minutes."]}}